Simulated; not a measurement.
{"formula": "ZrO2", "space_group": "P2_1/c", "property": "the elastic constants, and the bulk, shear and Young's moduli", "method": {"name": "small strains, starting from the crystal as relaxed in vdW-DF-cx", "program": "VASP 6.6.1", "run_in": "vdW-DF-cx", "as_run": ["VASP strained the relaxed crystal, in vdW-DF-cx."], "by_quantity": ["bulk modulus: vdW-DF-cx, Hill's mean"], "in_general": "The cell is strained slightly along each independent direction, its atoms are relaxed, and the elastic constants are read from the stresses, in the ground state's own method and magnetic order. The moduli are Hill's means for a dense polycrystal at 0 K. They say how a perfect crystal gives at first, and nothing of when it yields or breaks. Our DFT code, VASP or ABINIT gives the forces and stresses, and our own scripts fit the constants to them. Outside our DFT code they also relax the atoms, and they correct VASP's stress for its cutoff."}, "notes": ["VASP strained the relaxed crystal, in vdW-DF-cx."], "values": {"bulk_modulus_in_GPa": 160, "shear_modulus_in_GPa": 92, "Young's_modulus_in_GPa": 231}, "structure": {"cell": {"a": 5.115, "b": 5.246, "c": 5.266, "beta": 99.12}, "sites": [["Zr", "4e", 0.2226, 0.0423, 0.2904], ["O", "4e", 0.0537, 0.7406, 0.5174], ["O", "4e", 0.4224, 0.1494, 0.6708]], "relaxed_in": "vdW-DF-cx", "starting_structure": "a measured one from the Crystallography Open Database"}, "notes_on_the_results": {"notes": ["Elastic constants in GPa (atoms relaxed under strains of about 1%, x along a and y in the plane of a and b): C₁₁ = 286, C₁₂ = 159, C₁₃ = 74.0, C₂₂ = 405, C₂₃ = 128, C₃₃ = 214, C₄₄ = 91.0, C₅₅ = 85.4, C₆₆ = 133, C₁₅ = 55.0, C₂₅ = 2.9, C₃₅ = 28.5, C₄₆ = −8.7.", "A polycrystal, by Hill's mean: bulk modulus 160 GPa, shear modulus 91.6 GPa, Young's modulus 231 GPa, Poisson's ratio 0.26."]}, "run_times": {"this_calculation": ["The learned potential PET-OMat, finite-difference Hessian to precondition DFT's relaxation, 9 runs (12 atoms): 10 to 15 s each on 4 vCPUs (AMD EPYC), summing to 2.0 min.", "VASP, vdW-DF-cx relaxation in a fixed cell for the elastic constants, 9 runs (12 atoms, 126 k-points): from 98 s (3 steps) to 6.9 min (4 steps) on 16 vCPUs, summing to 40 min.", "Together these used 11 vCPU-hours."]}}